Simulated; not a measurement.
{"formula": "Sc2AuZn", "space_group": "Fm-3m", "property": "plasma frequency and Fermi velocity", "method": {"name": "r²SCAN", "program": "The DFT code and BoltzTraP2 26.3.1", "known_error": "In our tests on 28 metals, its plasma frequencies missed the measured ones by 13% in the median and were mostly too high, most of all in the magnets Fe and FeSn, at 1.7 and 2.6 times the measured."}, "notes": ["BoltzTraP2 interpolated the bands from 220 irreducible k-points. The sums over the Fermi surface are at 300 K, without spin–orbit coupling. The plasma frequency is Drude's, unscreened. All electrons are taken to have one mean free path λ, which isn't calculated. Correlations that make electrons heavier are left out."], "values": {"plasma_frequency_eV": 4.9, "rms_fermi_velocity_1e5_m_per_s": 5.33, "resistivity_times_mean_free_path_1e-16_ohm_m2": 11.3}, "structure": {"cell": {"a": 6.718}, "sites": [["Sc", "8c", 0.25, 0.25, 0.25], ["Au", "4a", 0, 0, 0], ["Zn", "4b", 0.5, 0.5, 0.5]], "relaxed_in": "r²SCAN", "starting_structure": "a calculated one from the Materials Project"}, "ground_state": {"method": "r²SCAN", "program": "dft", "energy_above_hull_meV_per_atom": 16, "magnetic_order": "none"}, "notes_on_the_results": {"notes": ["On their own k-mesh, these sums have 0.61 states per eV and atom at the Fermi level.", "The remaining notes are on the crystal's structure and ground state.", "The crystal lies 16 meV per atom above another structure of this formula, one from OQMD in space group P4/mmm."]}, "run_times": {"this_property": ["r²SCAN single point with band energies, 5 runs (4 atoms, 8×8×8 k-mesh): from 7 s (bands at 45 k-points) to 19 s (bands at 320 k-points) on 4 vCPUs (Intel Xeon), summing to 58 s.", "BoltzTraP2, band interpolation and Boltzmann transport, 3 runs (4 atoms, 4 bands): from 7 s (45 irreducible k-points) to 10 s (220 irreducible k-points) on 4 vCPUs (AMD EPYC), summing to 26 s.", "Together these used 5.6 vCPU-minutes."]}}